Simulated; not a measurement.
{"formula": "Sr2Ni3PdGe4", "space_group": "P-4m2", "property": "Bader charges", "method": {"name": "r²SCAN, with Bader's analysis of the density", "program": "our DFT code", "known_error": "In our tests on over 100 crystals, our DFT code's and VASP's mean charges of an element differed by 0.01 e in the median, and by about 0.3 e at most, in perchlorates, where our DFT code's match a calculation with all the electrons."}, "notes": ["Sites are numbered by element in the order of the structure's list, and are given only where an element's atoms differ by 0.05 e or more.", "A Bader charge is not an oxidation state: in a salt it's usually smaller, and in an alloy it also counts how the atoms share the space.", "Our own script averages the atoms' charges, and gives any maximum of the density on a bond between two like atoms of a non-metal or metalloid to those atoms.", "Electrons between the atoms, as in an electride, count as an atom's unless the density has a maximum there."], "values": {"mean_charges_e": {"Sr": 1.37, "Ni": -0.37, "Pd": -0.64, "Ge": -0.25}, "charges_of_unlike_sites_e": {"Ni1": -0.21, "Ni2": -0.45}, "mean_basin_volumes_Å3": {"Sr": 17.2, "Ni": 15.7, "Pd": 19.9, "Ge": 19.2}}, "structure": {"cell": {"a": 4.236, "c": 9.935}, "sites": [["Sr", "2g", 0, 0.5, 0.2542], ["Ni", "1a", 0, 0, 0], ["Ni", "2g", 0, 0.5, 0.6198], ["Pd", "1b", 0.5, 0.5, 0], ["Ge", "1c", 0.5, 0.5, 0.5], ["Ge", "1d", 0, 0, 0.5], ["Ge", "2g", 0, 0.5, 0.8703]], "relaxed_in": "r²SCAN", "starting_structure": "a calculated one from the Alexandria database"}, "ground_state": {"method": "r²SCAN", "program": "our DFT code", "energy_above_hull_meV_per_atom": 45, "magnetic_order": "none"}, "run_times": {"this_property": ["Our DFT code, r²SCAN single point with Bader charges (10 atoms, 486 k-points): 56 s on 4 vCPUs (AMD EPYC)."]}}